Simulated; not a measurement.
{"formula": "Ba3TiS5", "space_group": "I4/mcm", "property": "point defect", "of": {"defect": "S vacancy", "site": ["S", "4c", 0, 0, 0]}, "method": {"name": "DD-RSH-CAM supercell at one k-point, with the atoms held where r²SCAN+rVV10 left them after a search in PBEsol, and corrected for its size", "program": "VASP 6.6.1, with our DFT code for the band gap and the permittivities, and pydefect 0.10.1 for the correction", "known_error": "Seven anion vacancies' levels were 0.2 eV from measured ones on average."}, "notes": ["VASP then ran DD-RSH-CAM on three of the defect's structures and on the perfect cell, with the atoms held. Those are the states that were stable in r²SCAN or might become so, and the hybrid hasn't tested any other charge. The valence-band top is the perfect cell's highest level, moved by r²SCAN's step from its k-point to the true top, and the gap of 2.7 eV is DD-RSH-CAM's by our DFT code. DD-RSH-CAM's share of exact exchange falls from 100% at short range to 18% at long range, which is the inverse of the crystal's electronic permittivity, and is half way between at 0.4 Å. Where a band edge is made of d levels whose shell isn't full, DD-RSH-CAM's gap can be far too wide: by 1 to 3 eV in the monoxides from MnO to NiO (Liu et al., 2020, J. Phys.: Condens. Matter 32, 015502). In our tests it is 0.7 eV too wide in TiO₂, whose shell is empty, and in LiCoO₂, whose cobalt has no moment, it is 6.5 eV where HSE06 gives 4.2.", "The remaining notes are on the crystal's structure and ground state.", "The gap in r²SCAN+rVV10 is typically 20 to 30% too narrow, by our tests."], "caution": "Some of these results are doubtful; see the notes after them.", "structure": {"cell": {"a": 8.421, "c": 13.869}, "sites": [["Ba", "4a", 0, 0, 0.25], ["Ba", "8h", 0.1612, 0.6612, 0], ["Ti", "4b", 0, 0.5, 0.25], ["S", "4c", 0, 0, 0], ["S", "16l", 0.1492, 0.6492, 0.3478]], "relaxed_in": "r²SCAN+rVV10", "starting_structure": "a measured one from the Crystallography Open Database"}, "values": {"stable_charges": null, "transition_levels": null}, "ground_state": {"method": "r²SCAN+rVV10", "program": "our DFT code", "energy_above_hull_meV_per_atom": 0, "magnetic_order": "none"}, "notes_on_the_results": {"notes": ["Charges from +2 to 0 were calculated, in a supercell of 72 atoms whose images lie 11.9 Å apart. There, at one mean-value k-point, away from Γ, VASP relaxed six defect structures with PBEsol, and then, with r²SCAN+rVV10, the best at each charge that the defect held. A relaxation stops, often at its first step in the second functional, once it is predicted to gain under 4 meV more in the first or 8 meV in the second, and that gain is counted. One that runs out of steps may have up to 50 meV left. The size correction (after Kumagai and Oba) uses a static permittivity of 14 to 24 by axis. Of two sites it is on the one that is lowest at a charge of +2, by 1.66 eV in PBEsol. Its other charges were started only there, and on another site its levels may differ.", "Its levels in DD-RSH-CAM aren't settled, since at a charge of +1 and 0 a carrier has a wide orbital, which in so small a cell gains up to 0.3 eV too much by exchange with itself.", "Counting from the valence-band top, the study from r²SCAN+rVV10's energies, in HSE06's gap of 2.2 eV, has (+2/+1) at 1.92 eV; (+1/0) at 2.17 eV. That puts (+2/+1) 0.29 eV and (+1/0) 0.04 eV below HSE06's conduction-band bottom.", "These further numbers aren't settled. By DD-RSH-CAM's own states, at +2, +1 and 0, (+2/+1) lies 0.50 eV below the conduction-band bottom, and (+1/0) lies 0.24 eV below the conduction-band bottom. The energy of so spread an electron depends on the cell. At its one k-point, the perfect crystal's lowest empty level lies 0.12 eV above the conduction-band bottom, and the electron gains up to 0.26 eV by exchange with itself."]}, "run_times": {"this_property": ["Our DFT code, r²SCAN DFPT permittivity and Born charges with their ground state (18 atoms, 32 k-points, further k-points of its own for the field's response): 24 s on 16 vCPUs (AMD EPYC).", "Our DFT code, RPA@r²SCAN dielectric matrix at one q-point with its ground state (18 atoms, 1 k-point, 2,051 empty bands, 150 eV screening cutoff): 50 s on 16 vCPUs (AMD EPYC).", "Our DFT code, DD-RSH-CAM single point (18 atoms, 3×3×3 k-mesh): 86 s on 16 vCPUs (AMD EPYC).", "Our DFT code, DD-RSH-CAM's screened stand-in single point with band energies (18 atoms, 3×3×3 k-mesh, bands at 3 k-points): 2.5 min on 16 vCPUs (AMD EPYC).", "Our DFT code, r²SCAN single point, 2 runs (18 atoms): 11 s (3×3×3 k-mesh) and 15 s (75 k-points) on 4 vCPUs (AMD EPYC).", "Our DFT code, r²SCAN single point with band energies (18 atoms, 3×3×3 k-mesh, bands at 38 k-points): 11 s on 16 vCPUs (AMD EPYC).", "Our DFT code, r²SCAN single point with band energies, 2 runs (18 atoms): 17 s (75 k-points, bands at 4 k-points) and 19 s (3×3×3 k-mesh, bands at 17 k-points) on 4 vCPUs (AMD EPYC).", "Our DFT code, HSE06 single point with band energies (18 atoms, 3×3×3 k-mesh, bands at 3 k-points): 1.9 min on 16 vCPUs (AMD EPYC).", "Our DFT code, r²SCAN DFPT Γ-point phonons, permittivity and Born charges with their ground state (18 atoms, 32 k-points, further k-points of its own for the field's response): 56 s on 16 vCPUs (AMD EPYC).", "pydefect, finite-size charge corrections, 8 runs: 2 to 3 s each on 4 vCPUs, summing to 18 s.", "Its runs, timed or not, include those on the perfect crystal, and the semilocal search for the defect's structures."]}}